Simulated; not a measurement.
{"formula": "CuInGa3", "space_group": "P2_1/m", "property": "relaxed structure and formation energy", "method": {"name": "r²SCAN", "program": "dft", "known_error": "On alloys and other crystals with few anions or none in our tests, it missed measured formation enthalpies by 0.05 eV per atom and volumes by 1.5% on average. Its competing phases and elements may have used any of our builds. Put on one zero, their energies agreed within 0.13 meV per atom in nine of ten, but about one magnetic run in fifty ended in another state."}, "notes": ["A learned potential took the relaxation's first steps, and DFT finished it. No distortion of lower symmetry was looked for, except any that an order of spins or orbitals brings, so the crystal may be unstable against one.", "The hull is built from a list of measured and predicted phases of these elements, in the same method. Most of those were relaxed by a learned potential and then loosely by DFT, which in a few left the potential's cell as it was.", "In our tests the cohesive energies of 22 transition metals missed by 0.4 eV per atom on average, and a compound carries its elements' errors in proportion.", "The states at the Fermi level are averaged over about 0.1 eV.", "A label such as Ga1 counts that element's sites, in the structure's order.", "The formation energy is relative to fcc Cu, tetragonal In and α-Ga.", "Our list of phases has no other structure of this formula, so none was compared."], "values": {"formation_energy_eV_per_atom": 0.021, "energy_above_hull_meV_per_atom": 80, "cohesive_energy_eV_per_atom": 2.94, "band_gap_eV": 0.0, "states_at_fermi_level_per_eV_per_atom": 0.32, "unenhanced_sommerfeld_coefficient_mJ_per_K2_per_mol_of_atoms": 0.75, "density_g_per_cm3": 7.24, "volume_Å3_per_atom": 17.78, "magnetic_order": "none", "dimensions_of_bonding": 3, "is_polar": false, "nearest_neighbours_Å": {"Cu–Ga": 2.48, "Cu–In": 2.82}, "neighbours": {"Cu": "7 Ga at 2.48 to 2.66 Å and 2 In at 2.82 Å", "In": "2 Cu at 2.82 Å, 9 Ga at 3.02 to 3.37 Å and 2 In at 3.17 Å", "Ga1": "1 Cu at 2.48 Å, 7 Ga at 2.61 to 3.08 Å and 2 In at 3.13 Å", "Ga2": "3 Cu (1 at 2.51 and 2 at 2.66 Å), 5 Ga (2 at 2.76, 2 at 2.90 and 1 at 2.95 Å) and 4 In (1 at 3.02, 2 at 3.21 and 1 at 3.37 Å) [distorted cuboctahedron]", "Ga3": "3 Cu at 2.57 Å, 6 Ga at 2.61 to 3.08 Å and 3 In (1 at 3.18 and 2 at 3.29 Å) [distorted cuboctahedron]"}, "shortest_distances_of_other_pairs_Å": {"Cu–Cu": 3.92}, "lowest_mixture_of_other_formulas": [{"formula": "CuGa2", "space_group": "Fm-3m", "share_of_atoms": 0.6, "formation_energy_eV_per_atom": -0.099, "structure_is_by_analogy": true}, {"formula": "Ga", "share_of_atoms": 0.2}, {"formula": "In", "share_of_atoms": 0.2}], "energy_above_that_mixture_meV_per_atom": 80}, "structure": {"cell": {"a": 6.348, "b": 3.924, "c": 7.651, "beta": 111.09}, "sites": [["Cu", "2e", 0.0046, 0.25, 0.2497], ["In", "2e", 0.3381, 0.25, 0.8479], ["Ga", "2e", 0.4206, 0.25, 0.3387], ["Ga", "2e", 0.8327, 0.25, 0.8989], ["Ga", "2e", 0.8562, 0.25, 0.5203]], "relaxed_in": "r²SCAN", "before_relaxation": {"source": "a calculated one from the Alexandria database", "space_group": "P2_1/m", "cell": {"a": 6.512, "b": 3.984, "c": 7.669, "beta": 109.85}, "sites": [["Cu", "2e", 0.0053, 0.25, 0.2508], ["In", "2e", 0.3379, 0.25, 0.8437], ["Ga", "2e", 0.4167, 0.25, 0.3454], ["Ga", "2e", 0.8316, 0.25, 0.9008], ["Ga", "2e", 0.8517, 0.25, 0.5191]]}}, "notes_on_the_results": {"notes": ["The CuGa₂ in the mixture lies 21 meV per atom below a measured form, which is in space group P4/mmm (COD 1524302).", "No moments survive from a start with parallel spins."]}, "run_times": {"relaxation_and_ground_state": ["The learned potential PET-MAD, first guess at the structure, which DFT may not use (10 atoms): 10 s on 4 vCPUs (Intel Xeon).", "r²SCAN single point, 2 runs (10 atoms): 12 s (50 k-points, spin-polarised) and 17 s (192 k-points, light settings) on 4 vCPUs (AMD EPYC).", "r²SCAN single point, 2 runs (10 atoms): 8 s (192 k-points, spin-polarised, light settings) and 11 s (490 k-points) on 16 vCPUs (AMD EPYC).", "r²SCAN relaxation, 2 runs (10 atoms): 15 s (240 k-points, 7 steps) and 21 s (490 k-points, 6 steps) on 16 vCPUs (AMD EPYC).", "r²SCAN single point with band energies (10 atoms, 240 k-points, bands at 356 k-points): 16 s on 16 vCPUs (AMD EPYC).", "Together these used 22 vCPU-minutes."]}}